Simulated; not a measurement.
{"fragment": "SiH2Cl", "formula": "SiH2Cl", "covered_by": "(Cp)*, 6 in the cell, or 3.6 a nm²", "abbreviations": {"Cp": "cyclopentadienyl, C5H5"}, "face": "tetragonal MoSi₂(112)", "about": "Part of a network of reactions for the thermal atomic layer deposition of MoSi2 on itself. The slab was cut from the crystal at rev-vdW-DF2's lattice (a = 3.215, c = 7.867 Å), and is 8.3 Å thick, with its lowest 57% of atoms held and Si outermost. In rev-vdW-DF2 it had the lowest surface energy of 19 endings of 9 low-index faces that aren't polar, each in its smallest cell, at chemical potentials midway between those of the film's equilibria with its two neighbouring solids. In rev-vdW-DF2's tests of this slab with Cl, CO and an adatom, a finer k-mesh than the energies' moved an energy of adsorption by up to 0.02 eV (1.8%), a wider cell (where the site was the same) by 0.03 eV (2.3%), and more held layers by 0.09 eV (7.4%), where the percentages are of those energies' mean size. Its outer atoms shift off their symmetric places, in patterns that lie within 0.02 eV a cell of one another. The film is taken to be this form of the crystal, though it may grow in another, or be amorphous.", "method": "Plane-wave PAW DFT in our DFT code. rev-vdW-DF2 made the structures and vibrations, from starts that learned potentials proposed, and r²SCAN+rVV10, optB88-vdW and RPBE are single points on those structures. optB88-vdW is close kin to rev-vdW-DF2, so their agreement shows little. RPBE has no dispersion, so it binds large fragments too weakly, to the slab and to each other. A star marks what is adsorbed. Energies are electronic, with no zero-point energy unless they say so. PET-MAD ran with D3 dispersion. The slab is Mo32Si80, with its lowest 64 atoms held, in a cell of 1.65 nm² by 27.5 Å, with a dipole correction. Its k-mesh is 2×2 shifted for structures and 2×2 shifted for energies, which are extrapolated from a Gaussian smearing of 0.2 eV. Each energy had a search for lower electronic states. rev-vdW-DF2's also tested for a magnet, and the other methods have spin only where it found one. In a bond or a structure the slab's atoms are marked (s) and the layer's (l), and z is from the slab's highest atom under the layer alone. Atoms count as bonded within 1.22 times the sum of their covalent radii plus 0.1 Å, and hollows of different stacking aren't told apart. Wavenumbers are with the slab held still, so by the reduced mass the stretch of a bond to one of its atoms is too low, by up to about half where that atom is much the lighter. The layer is held still too, so the stretch of a heavy atom's bond to one of its light atoms can be several times too low. The layer's copies are spectators, and whatever the equation names is added to them. Every structure has that same count, which stay whole on the slab but are arranged anew, and its energy is taken against the layer alone, as its own search arranged it, which needn't be the lowest way. What is added can squeeze the spectators into the rest of a small cell, which can cost more than on a wide face at this coverage. Only a metal atom that is added, bare or in a complex, may bond to spectators, and not if one of its ligands is their like. Any other bond to one counts as another species, and so as another step. Whether such a layer would form, or last at a process's temperature, isn't tested here.", "the_layer_alone_in_rev-vdW-DF2": {"copies_by_their_bonds": {"C to 1 Si": 6}}, "known_errors": ["Against 9 binding energies of H, O and small molecules on Ru, Rh and Ir, derived from measurements, the mean absolute error was 0.33 eV (29% of the mean size) in rev-vdW-DF2, 0.49 (43%) in r²SCAN+rVV10, 0.33 (29%) in optB88-vdW and 0.29 (25%) in RPBE. In rev-vdW-DF2, all of them were too strong. RPBE's error is mostly that of NH₃ and two alkanes, which it binds too weakly or not at all. In rev-vdW-DF2, 7 differences between them of over 0.2 eV (0.61 on average) were 25% off, and 100% had the right sign. So rev-vdW-DF2 missed our pass mark (0.2 eV and 25%, with differences under 50% off and 85% right in sign). Trends between faces are barely tested. No measured case had a halogen, a precursor or a large ligand, or was on Mo or a compound.", "That check is of clean faces. Among spectators only two values were checked, water's binding among O on Ru and CO's barrier to burning among O on Rh (with 0.44 of a layer, against the measured 0.5), and the mean absolute error was 0.18 eV (20% of the mean size) in rev-vdW-DF2, 0.33 (37%) in r²SCAN+rVV10, 0.18 (21%) in optB88-vdW and 0.27 (30%) in RPBE. These are too few for a pass.", "A lower arrangement may exist. A fragment that is no step's reactant has seldom had such a start.", "Of 161 random states and tops on covered faces, a search twice as long from another seed found one lower by over 0.1 eV for 29 (18%), by 1.12 eV at most, and only a higher one for 25. It found one for 1 of the 2 that had none.", "In 14 random cases with no spin in the narrower cells, VASP's r²SCAN+rVV10 gave the saddles' heights over their two ends within 0.008 eV of this program's on average (1.0% of their mean size), and 0.04 eV at worst."], "search": "The learned potential PET-MAD relaxed 72 starts, and then 48 changes to the lowest. Some were set aside, as it bonded to a spectator (21 starts); it broke up (3 starts); two spectators came within bonding distance (1 start); a spectator rose out of contact with the slab (1 start). Another learned potential relaxed the lowest again. DFT relaxed 3 of the proposed structures.", "reaction": "SiH4(g) + HCl(g) → SiH2Cl* + 1.5 H2(g)", "its_energy_eV": {"covered": {"rev-vdW-DF2": -0.81, "r²SCAN+rVV10": -0.88, "optB88-vdW": -0.93, "RPBE": 0.11, "range": "1.04 eV, 152% of their mean size (0.12 eV without RPBE)", "signs": "differ, but only by RPBE's"}, "clean": {"rev-vdW-DF2": -1.66, "r²SCAN+rVV10": -1.76, "optB88-vdW": -1.73, "RPBE": -1.16}}, "rise_from_the_clean_face_eV": {"rev-vdW-DF2": 0.85, "r²SCAN+rVV10": 0.87, "optB88-vdW": 0.8, "RPBE": 1.27, "range": "0.47 eV, 50% of their mean size (0.07 eV without RPBE)", "signs": "agree"}, "in_rev-vdW-DF2": {"bonded": "Si to 1 Si", "bonded_on_the_clean_face": "Si to 1 Si", "bonds_to_the_slab_Å": {"Si1–Si(s)": [2.38]}, "own_bonds_Å": {"Si1–H2": 1.49, "Si1–H3": 1.48, "Si1–Cl4": 2.1}, "bader_charge_e": -0.12, "bader_charges_e": {"Si1": 1.92, "H2": -0.64, "H3": -0.64, "Cl4": -0.75}, "work_function_eV": {"the_layer_alone": 4.54, "with_it": 4.75}, "wavenumbers_cm-1": "82 106 112 161 270 388 479 677 766 861 2183 2230", "to_the_nearest_spectators_Å": ["H3–H(l) 1.90", "H2–H(l) 2.03", "Cl4–H(l) 2.72"], "structure_Å": "Si1 0.00 0.00 2.18; H2 1.41 -0.47 2.25; H3 -0.01 1.48 2.31; Cl4 -0.90 -0.67 3.96; Si(s) -0.86 -0.60 0.04; H(l) -0.49 3.20 1.68; H(l) 3.37 -0.11 1.90; H(l) -1.53 -3.31 4.03"}, "notes": ["Some of the clean face's values are from a cell of another width."], "doubts": ["Some of these results are doubtful; see the notes after them."], "notes_on_the_results": {"doubts": ["In rev-vdW-DF2 1 of 5 starts of SiH2Cl* on the clean face didn't stay as they were. The lowest of those became SiHCl* + H*, 0.42 eV below the given state, which may be short-lived."]}, "run_times": ["a search for a fragment's layers with the learned potential PET-MAD (212 atoms): 7,600 s on 16 vCPUs (AMD EPYC).", "anneals by molecular dynamics, and relaxations with a learned potential, and not DFT (172 atoms): 122 s on one shared H100.", "relaxations with a learned potential, and not DFT, 2 runs (172 to 176 atoms): 2 to 3 s each on one shared H100.", "rev-vdW-DF2 relaxation of a slab in our DFT code, 8 runs (172 to 176 atoms): 231 to 858 s each on 16 vCPUs (AMD EPYC, Intel Xeon).", "rev-vdW-DF2 single point on a slab in our DFT code, with a search for lower electronic states, 3 runs (172 to 176 atoms): 104 to 389 s each on 16 vCPUs (AMD EPYC, Intel Xeon).", "a search for a fragment's poses with the learned potential PET-MAD (116 atoms): 339 s on 16 vCPUs (Intel Xeon).", "a search for a fragment's poses among spectators with the learned potential PET-MAD (176 atoms): 1,373 s on 16 vCPUs (Intel Xeon).", "r²SCAN+rVV10 single point on a slab in our DFT code, with a search for lower electronic states, 2 runs (172 to 176 atoms): 152 to 201 s each on 16 vCPUs (AMD EPYC).", "optB88-vdW single point on a slab in our DFT code, with a search for lower electronic states, 2 runs (172 to 176 atoms): 49 to 65 s each on 16 vCPUs (AMD EPYC).", "RPBE single point on a slab in our DFT code, with a search for lower electronic states, 2 runs (172 to 176 atoms): 58 to 59 s each on 16 vCPUs (AMD EPYC, Intel Xeon).", "rev-vdW-DF2 force constants of an adsorbate by finite differences in our DFT code (176 atoms): 1,160 s on 16 vCPUs (Intel Xeon)."]}